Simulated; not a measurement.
{"formula": "La2MgIr5B2", "space_group": "P4/mbm", "property": "optical response and colour of a metal", "method": {"name": "r²SCAN", "program": "dft", "known_error": "In our tests on 21 metals, its reflectance near 633 nm missed the measured one by 4 percentage points in the median, but by 19 to 28 in copper, TiN and AuAl₂, and in an earlier test by 38 in VN."}, "notes": ["The spectrum is that of independent particles, without local fields or spin–orbit coupling. The free electrons' damping isn't calculated, but taken as 0.1 eV. The transitions between bands are smeared by 0.1 eV, and their lifetimes, which would smooth peaks and dips, are left out.", "A reflectance is a flat surface's at normal incidence, and the colour is that of its mirror reflection in daylight. They and ε are means over polarisations. The film is free-standing and has that mean ε, and the sunlight is AM1.5G. The sphere is far smaller than the wavelength, and a value for a range is a mean over photon energy.", "r²SCAN misplaces the f levels of La, so the transitions from or to them are unreliable.", "The lowest plasmon is taken as the first energy at which ε₁ rises through zero with an ε₂ under 2, or under 5 if that zero is sharp. The strongest peak of energy loss can lie far higher. Over 8 eV ε₁ often grazes zero, so the plasmon can be many eV wide, and another zero could have counted. Its energy hasn't been tested against measurement."], "structure": {"cell": {"a": 10.046, "c": 3.137}, "sites": [["La", "4g", 0.18, 0.68, 0], ["Mg", "2a", 0, 0, 0], ["Ir", "2c", 0, 0.5, 0.5], ["Ir", "8j", 0.0675, 0.2315, 0.5], ["B", "4g", 0.3808, 0.8808, 0]], "relaxed_in": "r²SCAN", "starting_structure": "a guess, made by putting other elements into a known structure and scaling its cell"}, "values": {"unscreened_plasma_energy_of_free_electrons_eV": 3.91, "least_unscreened_plasma_energy_over_polarisations_eV": 3.09, "polarisation_of_plasmon_and_onset": "across c", "lowest_plasmon_eV": 14.32, "interband_onset_eV": null, "reflectance_percent": {"450 nm": 46, "550 nm": 51, "633 nm": 51, "650 nm": 51}, "permittivity_at_633_nm": {"ε1": 5.5, "ε2": 21}, "interband_ε2": {"0.5 eV": 62, "0.75 eV": 33, "1 eV": 23, "1.25 eV": 19, "1.5 eV": 20, "2 eV": 21, "3 eV": 13, "5 eV": 12}, "colour_CIELAB": {"L*": 76, "a*": 0, "b*": 5, "C*": 5}, "sunlight_absorbed_by_an_opaque_piece_percent": 46, "daylight_through_a_10_nm_film_percent": 24, "width_of_hyperbolic_range_eV": 0.0, "absorption_of_a_small_sphere_in_water_um2_per_um3": {"400 to 700 nm": 14, "700 to 1350 nm": 6.1}, "mean_interband_ε2_from_800_to_2500_nm": 28}, "ground_state": {"method": "r²SCAN", "program": "dft", "energy_above_hull_meV_per_atom": 190, "magnetic_order": "none"}, "notes_on_the_results": {"notes": ["The free electrons' plasma energy is 3.91 eV (4.3 across c and 3.1 along c). The plasmon is given for light polarised across c, where the crystal conducts best. That polarisation's ε₁ first rises through zero at 1.19 eV, but with an ε₂ of 18 that is too damped to count as a plasmon. The lowest zero that is sharp, or has little loss, is the plasmon at 14.32 eV.", "For light polarised across c, the ε₂ of the transitions between bands is already over 1 at 0.3 eV, the lowest energy that is looked at, so no onset is given. A clear window, in which it stays under 1 just above the plasmon, is looked for only where the plasmon lies under 5 eV.", "At 633 nm, depending on the polarisation, it reflects 52% across c and 50% along c, a contrast of 2 points.", "The absorption of a small sphere of it in water has no strong, clear peak between 0.5 and 5 eV, but rises to 42 μm² per μm³ by 5 eV. The sphere's plasmon needs ε₁ near −3.5 and a small ε₂.", "From 4.45 eV to 5.22 eV, ε₁ is negative for one polarisation and positive for another, and that is the widest of several such stretches. But to count as hyperbolic it has to be larger in size than ε₂ in both, and no such range is 0.05 eV wide. Within that stretch it comes nearest at 4.72 eV, where ε is 4.6 + 14i across c and −1.0 + 12i along c."]}, "run_times": {"this_property": ["r²SCAN single point with independent-particle optics (20 atoms, 180 k-points, 90-point k-mesh for the optics, 318 bands, k·p interpolation between the k-points): 3.0 min on 4 vCPUs (AMD EPYC)."]}}